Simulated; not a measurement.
{"formula": "K2PtO3", "space_group": "P6_3/mcm", "property": "refractive index and optical absorption", "method": {"name": "r²SCAN by independent particles, moved to HSE06's gap, without excitons, local fields, phonons or spin–orbit coupling", "program": "dft", "known_error": "In our tests on 54 crystals with direct gaps over 1.2 eV, it missed the refractive index measured below the gap by 3% on average, while Abbe numbers were about a quarter too high, and absorption near the edge was often only half the measured."}, "notes": ["If p, d or f levels of Pt form a band edge, spin–orbit coupling mixes them, which can brighten a weak or forbidden transition, though not one that parity forbids.", "If this gap lies between the filled and the empty d levels of Pt, excitations within that shell can absorb light far below it.", "The onsets share the error of HSE06's gap. We have no test on such crystals, and in our tests on nine compounds of Pd, Pt or Ir without moments, none an oxide, fluoride or chloride, HSE06 missed the measured gap by 0.3 eV on average, either way.", "The remaining notes are on the crystal's structure and ground state.", "In our tests on compounds of Rh, Ir, Pd, Pt or Au with oxygen or a halogen, the gap in r²SCAN was typically 30 to 50% narrower than HSE06's, which may itself be too wide.", "With spin–orbit coupling a gap in r²SCAN is usually too narrow, so it needn't be nearer the real one than the gap without."], "caution": "Some of these results are doubtful; see the notes after them.", "values": {"refractive_index_at_long_wavelengths": 2.05, "electronic_permittivity": 4.2, "refractive_index_at_589_nm": 2.11, "refractive_index_at_589_nm_by_polarisation": {"across c": 1.99, "along c": 2.34}, "birefringence_at_long_wavelengths": 0.319, "birefringence_at_589_nm": 0.355, "abbe_number": 24, "onset_of_direct_absorption_at_1_per_μm_eV": 4.08, "onset_above_band_gap_eV": 0.37, "onset_of_direct_absorption_at_10_per_μm_eV": 4.71, "direct_absorption_at_589_nm_per_μm": 0, "efficiency_of_an_ideal_solar_cell_0.5_μm_thick_by_direct_absorption_percent": 0.0}, "structure": {"cell": {"a": 5.937, "c": 5.794}, "sites": [["K", "4d", "1/3", "2/3", 0], ["Pt", "2b", 0, 0, 0], ["O", "6g", 0.2462, 0, 0.25]], "relaxed_in": "r²SCAN", "starting_structure": "a guess, made by putting other elements into another crystal's structure, and relaxing or resizing it with learned potentials"}, "ground_state": {"method": "r²SCAN", "program": "dft", "energy_above_hull_meV_per_atom": 0, "magnetic_order": "none"}, "notes_on_the_results": {"notes": ["Every transition is moved up by 1.40 eV, which makes the least direct gap 3.77 eV, as in HSE06. The band gap in HSE06 is 3.71 eV, and without phonons nothing is absorbed between the two.", "The transition across r²SCAN's least direct gap, at M, is forbidden or nearly so: its Kane energy 2|p|²/m is under 0.01 eV. The first transition at that point whose mean Kane energy is 1 eV or more lies 2.24 eV higher.", "Direct absorption that is under 1 per μm, but can still matter in a thick piece, begins at the least direct gap of 3.77 eV.", "The polarisations' onsets lie close together: their spread, from where one reaches 1 per μm to where all do, is 0.04 eV.", "Up to 11 eV, the mean ε₂, smoothed by 0.1 eV, has peaks of 1.8 at 4.9 eV, 14 at 6.0 eV, 4.4 at 7.1 eV and 3.7 at 8.7 eV.", "Spin–orbit coupling, which is left out, narrows the least direct gap by 0.21 eV, and may move the onsets by as much."]}, "run_times": {"this_property": ["HSE06 single point with band energies (12 atoms, 4×4×4 k-mesh, bands at 4 k-points): 47 s on 16 vCPUs (Intel Xeon).", "r²SCAN single point with independent-particle optics (12 atoms, 5×5×5 k-mesh, 102 bands, k·p interpolation between the k-points): 43 s on 4 vCPUs (Intel Xeon).", "r²SCAN single point with independent-particle optics (12 atoms, 5×5×5 k-mesh, 1 k-point for the optics, 28 empty bands): 12 s on 4 vCPUs (Intel Xeon).", "Together these used 16 vCPU-minutes."]}}